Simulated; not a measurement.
{"formula": "CdBiSb", "space_group": "C2/m", "property": "electric field gradients and quadrupole couplings", "method": {"name": "r²SCAN+rVV10", "program": "dft", "known_error": "In our tests on 74 crystals, 83 quadrupole couplings of various elements lay typically 10% from the measured ones, and within 25% four times in five, though small ones can be far off."}, "notes": ["The gradients are for atoms at rest. Vzz is the tensor's principal value of largest size. A coupling is the size of eQVzz/h, for the isotope's tabulated quadrupole moment Q (Stone, IAEA, INDC(NDS)-0833, 2021, and for Bi arXiv:2503.19488). The gradients are calculated with harder PAW data than usual, which can change the gradients at elements other than Bi by about a tenth.", "Spin–orbit coupling is left out, which can move the gradients at and beside Bi and Sb. In our tests it moved some heavy elements' by next to nothing, and Bi's in Bi₂Se₃ by over half."], "caution": "Some of these results are doubtful; see the notes after them.", "structure": {"cell": {"a": 13.066, "b": 4.247, "c": 6.327, "beta": 101.5}, "sites": [["Cd", "4i", 0.0082, 0, 0.2561], ["Bi", "4i", 0.3386, 0, 0.2971], ["Sb", "4i", 0.3403, 0, 0.7988]], "relaxed_in": "r²SCAN+rVV10", "starting_structure": "a calculated one from the Alexandria database"}, "values": {"sites": {"Cd": {"Vzz_1e21_V_per_m2": 9.53, "asymmetry": 0.37}, "Bi": {"Vzz_1e21_V_per_m2": 18.7, "asymmetry": 0.47, "Vzz_axis": "towards a neighbouring Sb", "isotope": "209Bi", "quadrupole_coupling_size_MHz": 191, "highest_NQR_line_MHz": 31.2}, "Sb": {"Vzz_1e21_V_per_m2": 3.51, "asymmetry": 0.92, "isotope": "121Sb", "quadrupole_coupling_size_MHz": 46.1, "highest_NQR_line_MHz": 12.4}}}, "ground_state": {"method": "r²SCAN+rVV10", "program": "dft", "energy_above_hull_meV_per_atom": 124, "magnetic_order": "none"}, "notes_on_the_results": {"notes": ["By Löwdin's projections, Bi's p orbital along the axis of Vzz holds 0.99 electrons, and the two across it 1.15 each on average. These counts move charge from anions to cations, so they compare only between sites with like neighbours, and to about 0.03 electron. In our tests an imbalance of under 0.2 electron followed the gradient poorly.", "At Cd and Sb, a coarser mesh of k-points may change the gradient by up to a quarter, or by 0.04 × 10²¹ V/m² where it is small.", "Where the asymmetry is near 1, Vzz's sign and axis say little."]}, "run_times": {"this_property": ["r²SCAN+rVV10 single point with electric field gradients, 2 runs (6 atoms, 800 eV cutoff): 90 s (1,152 k-points) and 2.3 min (2,304 k-points) on 16 vCPUs (Intel Xeon).", "r²SCAN+rVV10 single point (6 atoms, 576 k-points): 17 s on 16 vCPUs (Intel Xeon).", "Together these used 65 vCPU-minutes."]}}